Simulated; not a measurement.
{"formula": "ScCo4Sn", "space_group": "F-43m", "property": "magnetic ground state among collinear orders", "method": {"name": "r²SCAN", "program": "dft", "known_error": "On metals of V to Ni other than oxides and halides in our tests, it told rightly whether a magnet has a net moment or is an antiferromagnet in 82 of 96, made strong magnets' net moments 14% too large on average, and gave moments to 13 of 22 that have no magnetic order. Its competing phases and elements may have used any of our builds. Put on one zero, their energies agreed within 0.13 meV per atom in nine of ten, but about one magnetic run in fifty ended in another state."}, "notes": ["The moments are spins alone, and a site's is that within a sphere whose radius is about 0.4 of its atom's shortest bond.", "The values with spin–orbit coupling rest on a further run, with no atom moved and the spins started along c. All the others leave it out.", "Moments that are too large can reverse the polarisation's sign, as they do in iron.", "r²SCAN puts the magnetic metals Cr, Fe and Co too low in energy beside many of their compounds, so one that has been made can seem unstable, most of all where that element is among its competing phases.", "In our tests r²SCAN made most magnetic metals' net moments too large, a few by over half. A weak moment can be several times too large, and even a large one may not be real."], "caution": "Some of these results are doubtful; see the notes after them.", "structure": {"cell": {"a": 6.932}, "sites": [["Sc", "4a", 0, 0, 0], ["Co", "16e", 0.6261, 0.6261, 0.6261], ["Sn", "4c", 0.25, 0.25, 0.25]], "relaxed_in": "r²SCAN", "starting_structure": "a calculated one from the Alexandria database"}, "values": {"magnetic_order": "ferromagnetic", "kind_of_order_is_decided_in_this_method": true, "net_moment_μB_per_formula_unit": 6.98, "magnetisation_T": 0.98, "site_moments_μB": {"Sc": -0.3, "Co": 1.93, "Sn": 0.08}, "spin_polarisation_at_fermi_level_percent": -93, "with_spin_orbit": {"sizes_of_spin_moments_μB": {"Sc": 0.31, "Co": 1.93}, "net_spin_moment_μB_per_formula_unit": 6.96}, "without_it_on_the_same_k_points": {"sizes_of_spin_moments_μB": {"Sc": 0.31, "Co": 1.93}, "net_spin_moment_μB_per_formula_unit": 6.97}, "list_of_orders": [{"order": "parallel spins", "energy_meV_per_magnetic_atom": 0}, {"order": "spins opposed in none of the Co–Co pairs at 2.43 Å and half at 2.47 Å", "energy_meV_per_magnetic_atom": 72}, {"order": "spins opposed in none of the Co–Co pairs at 2.43 Å and 2/3 at 2.47 Å", "energy_meV_per_magnetic_atom": 96}, {"order": "spins opposed in half of the Co–Co pairs at 2.43 Å and none at 2.47 Å", "energy_meV_per_magnetic_atom": 119}]}, "ground_state": {"method": "r²SCAN", "program": "dft", "energy_above_hull_meV_per_atom": 56}, "notes_on_the_results": {"notes": ["By their coarse meshes of k-points, the list's energies can be several meV off.", "The polarisation is averaged over about 0.1 eV, and is negative since it favours the minority spin.", "The opposed moments on Sc are too small to count in the order's name, and over 0.5 μB they would make it ferrimagnetic.", "This is the lowest state found from nine collinear starts. The list's distances and energies, per Co, are from rougher runs with fewer k-points, on the structure relaxed from parallel spins. With the two compared states relaxed and with the full k-points, the best other state lies 56 meV per Co higher. The list leaves out further states, from +173 up."]}}